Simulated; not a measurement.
{"formula": "FeTa2S6", "space_group": "C2/m", "property": "altermagnetism and spin splitting", "method": {"name": "r²SCAN+rVV10", "program": "dft", "known_error": "Its classing of a given order agreed with a second analysis for all 137 antiferromagnets in our tests, so it is as sure as the calculated order and structure."}, "notes": ["These values belong to the calculated collinear order, which may well not be the real one, and another order would have others.", "The values leave out spin–orbit coupling.", "The remaining notes are on the crystal's structure and ground state.", "Without a U, r²SCAN+rVV10 can turn an insulating sulfide or selenide with moments into a metal, as r²SCAN did GaV₄S₈ in our tests, though most such metals had no gap in HSE06 either.", "r²SCAN+rVV10 can give a metal moments that are too large, or that the real one lacks, and can choose the wrong order."], "caution": "The crystal's structure or ground state is in some doubt; see the notes after the results.", "structure": {"cell": {"a": 12.09, "b": 3.286, "c": 9.897, "beta": 118.33}, "sites": [["Fe", "2a", 0, 0, 0], ["Ta", "4i", 0.3232, 0, 0.7127], ["S", "4i", 0.0055, 0, 0.2309], ["S", "4i", 0.2106, 0, 0.122], ["S", "4i", 0.3361, 0, 0.4581]], "relaxed_in": "r²SCAN+rVV10", "starting_structure": "a calculated one from the Alexandria database"}, "values": {"is_altermagnet": false, "largest_spin_moment_within_a_sphere_μB": 2.39}, "ground_state": {"method": "r²SCAN+rVV10", "program": "dft", "energy_above_hull_meV_per_atom": 53, "magnetic_order": "antiferromagnetic", "kind_of_order_is_decided_in_this_method": false}, "notes_on_the_results": {"notes": ["In the calculated order, spins are parallel out to 3.29 Å, and opposed in all of the Fe–Fe pairs at 6.26 Å and in none at 6.57 Å. The real crystal's pattern can be another.", "It isn't an altermagnet, since a translation takes one spin's atoms to the other's, which makes the two spins' bands the same at every k-point. None of the orders that were searched is one.", "The remaining notes are on the crystal's structure and ground state.", "The magnetic order is undecided, since the lowest states are too close to rank with confidence."]}}